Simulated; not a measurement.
{"material": "amorphous B₂O₃ on monolayer MoS₂", "family": "amorphous insulators on monolayer channels", "design": {"channel": "MoS2", "host": "B", "guest": null, "share": 0.4, "nitrogen": 0}, "what": "one periodic stack of amorphous B₂O₃ and monolayer MoS₂, with two interfaces", "formula": "Mo12B58H8O91S24", "method": "A stack is periodic, with one perfect trigonal prismatic sheet of 12 formula units between the two faces of a film of the insulator. The film was melted and quenched alone by the learned potential PET-MAD, with every mass set to 25 u, and four hydrogens on each face, which extra anions balance (two H₂O in an oxide). Restraints kept it within 21 Å, the anions apart, and each hydrogen on an anion near its face. That potential, with D3's dispersion, laid the sheet on the film and set the stack's height. Then r²SCAN+rVV10 relaxed its atoms for up to about eight steps at Γ, and r²SCAN at one other k-point lined up the sheet and the film's middle by the potentials at their atoms. The insulator's edges are medians over 6 cells of the glass alone, which PET-MAD quenched and r²SCAN relaxed. They are from PBE0 with 1/ε∞ of exact exchange, in one snapshot of PET-MAD's zero-point and 300 K vibrations. The sheet is cut from the 2H crystal, as r²SCAN+rVV10 relaxes that. Its edges are the free sheet's in HSE06, each moved as spin–orbit coupling moves r²SCAN's. The code is our DFT code, but for the crystal, the spin–orbit shifts and the glass's ε∞, which are VASP's. VASP is version 6.6.1, in our patched build r9 for the channel, and its unpatched build for the permittivity. Stacks and cells of the glass are tested by their structures, with limits of our own, and those that fail are left out of the means. A stack fails if its film flew apart in the melt, if its film is polarised, if it holds a molecule of N₂, or if it partly crystallised. A cell of the glass fails for either of the last two reasons, and also counts as partly crystallised if neighbouring cations' bond-order vectors q₆ overlap by over 0.5 on average. One with a bond between two anions is also run in r²SCAN on 2×2×2 k-points, and fails unless it has a gap of at least 0.5 eV there. Any that fail several tests are counted under only one. The method's own check against measurements was made without these tests. A film counts as polarised if its ions' formal charges, such as −2 for O, add up to a dipole of over 15 e Å, or if its potential varies by over 1 eV with depth. That potential is r²SCAN's at the atoms, less the bulk glass's, averaged over each of six layers 3 Å deep, and without the part that the two surfaces share in the median of this design's films. In 2 of the 6 cells of the glass that count, the relaxation stopped with a force of over 0.1 eV/Å left. The largest is 0.24 eV/Å. In 1 of the 6 cells of the glass that count, the conduction edge passes over a different number of empty levels in the snapshot than at rest, so its shift with the vibrations is partly a change of level.", "check_against_measurements": {"summary": "This method failed its check, against 20 barriers for holes by photoemission on MoS₂ and WS₂ of one or more layers. A change of insulator was 1.31 eV off (root mean square), where 0.5 was allowed and predicting no change gives 1.28. The values were 1.0 eV off, and the worst, one each of TiO₂ and ZnO, 2.5 eV. Three changes of channel on silica were 0.95 eV off, against 0.57. Six conduction edges by internal photoemission were from 0.4 eV too low to 1.4 eV too high. These figures are from before hydrogen was tethered to the anions in the melt. The channel's gap, which the barrier for electrons subtracts, is unchecked, as are the density, the permittivity and the bonds.", "properties": {}}, "caveats": ["A stack has a gap if r²SCAN gives it over 0.3 eV at its one k-point. The others are averaged in, and the mean is unsound if they are the majority.", "By our own rule, a cell is partly crystallised if its cations' strongest Bragg peak is over half a perfect crystal's. Glassy ones have 0.15 to 0.4 of it, and some lie between.", "The hybrid's gaps of these glasses can miss those of real films by about 2 eV either way. Silica's is 9.9 eV against a measured 8.9 (Afanas'ev and Stesmans, 2000).", "The quick quench leaves defects in some films, such as molecules of water, or silicon with under four anions."], "caution": "Some of these results are doubtful; see the notes after them.", "this_stack": {"electron_barrier_ev": 3.659, "hole_barrier_ev": 4.636, "r2scan_gap_at_one_k_point_ev": 2.122}, "mean_of_all_stacks": {"electron_barrier_ev": 3.7, "hole_barrier_ev": 4.595, "percent_with_a_gap": 100.0}, "stacks_in_the_mean": "9 of 16", "partly_crystallised": false, "strongest_bragg_peak_of_the_cations": 0.133, "closest_pair_across_without_hydrogen": {"atoms": "S–B", "angstrom": 2.99}, "hydrogens_on_no_anion": 0, "oxygens_with_two_or_more_hydrogens": 1, "quench_ps": 14.4, "structure_from_learned_potential": {"lattice_angstrom": [[11.0, 0.0, 0.0], [-5.5, 9.526, 0.0], [0.0, 0.0, 26.827]], "sites_fractional": [["Mo", 0.1632, 0.6671, 0.0527], ["S", 0.8302, 0.3335, 0.9947], ["S", 0.831, 0.3345, 0.1108], ["Mo", 0.3298, 0.0015, 0.0531], ["S", 0.9963, 0.6674, 0.995], ["S", 0.9962, 0.6659, 0.1105], ["Mo", 0.1624, 0.1672, 0.0539], ["S", 0.8295, 0.8337, 0.9955], ["S", 0.8297, 0.8345, 0.1113], ["Mo", 0.3306, 0.5016, 0.0539], ["S", 0.9971, 0.1673, 0.9954], ["S", 0.9957, 0.168, 0.1113], ["Mo", 0.4972, 0.8343, 0.0531], ["S", 0.1641, 0.5003, 0.9953], ["S", 0.1629, 0.5014, 0.1112], ["Mo", 0.4973, 0.3343, 0.0539], ["S", 0.1618, 0.0005, 0.9958], ["S", 0.1631, 0.0009, 0.1113], ["Mo", 0.6635, 0.6675, 0.0534], ["S", 0.3297, 0.3339, 0.9969], ["S", 0.3303, 0.3349, 0.1121], ["Mo", 0.8304, 0.0007, 0.0532], ["S", 0.497, 0.667, 0.9955], ["S", 0.4978, 0.6689, 0.1114], ["Mo", 0.664, 0.1677, 0.0531], ["S", 0.3304, 0.8351, 0.9951], ["S", 0.3294, 0.8351, 0.1105], ["Mo", 0.8294, 0.4995, 0.0527], ["S", 0.4965, 0.1682, 0.9954], ["S", 0.497, 0.1672, 0.1115], ["Mo", 0.9955, 0.8336, 0.0534], ["S", 0.6623, 0.5003, 0.9953], ["S", 0.6647, 0.5017, 0.1114], ["Mo", 0.9966, 0.3339, 0.0531], ["S", 0.6639, 0.0008, 0.9951], ["S", 0.6644, 0.0013, 0.1109], ["O", 0.6539, 0.173, 0.5291], ["B", 0.5481, 0.8972, 0.3312], ["B", 0.2434, 0.1197, 0.3732], ["O", 0.614, 0.3207, 0.4041], ["O", 0.8422, 0.2519, 0.3205], ["B", 0.4615, 0.8492, 0.2429], ["O", 0.7542, 0.5649, 0.4154], ["O", 0.2939, 0.9329, 0.571], ["O", 0.3521, 0.341, 0.5632], ["O", 0.592, 0.9261, 0.7823], ["O", 0.5635, 0.4871, 0.5177], ["O", 0.0747, 0.0816, 0.7985], ["B", 0.7039, 0.9072, 0.7751], ["B", 0.9823, 0.348, 0.3129], ["B", 0.1868, 0.0805, 0.7774], ["B", 0.2842, 0.0293, 0.5991], ["O", 0.6455, 0.8214, 0.4693], ["O", 0.6798, 0.561, 0.8104], ["B", 0.335, 0.2635, 0.8903], ["B", 0.5582, 0.9876, 0.6496], ["O", 0.8844, 0.82, 0.8695], ["O", 0.0231, 0.3653, 0.4508], ["B", 0.5058, 0.434, 0.2434], ["O", 0.6593, 0.1189, 0.6346], ["O", 0.1207, 0.7304, 0.7442], ["B", 0.3684, 0.4778, 0.2434], ["O", 0.4827, 0.1426, 0.2519], ["B", 0.9948, 0.8241, 0.8439], ["B", 0.5747, 0.1015, 0.2319], ["O", 0.888, 0.934, 0.6996], ["O", 0.5554, 0.975, 0.2209], ["O", 0.2687, 0.4531, 0.4411], ["O", 0.0501, 0.4128, 0.7151], ["O", 0.3685, 0.8687, 0.7497], ["O", 0.1253, 0.2347, 0.4797], ["O", 0.6444, 0.6163, 0.5933], ["O", 0.9814, 0.2135, 0.7648], ["B", 0.2722, 0.3919, 0.5818], ["O", 0.2923, 0.7251, 0.5638], ["O", 0.4533, 0.8286, 0.2929], ["B", 0.0382, 0.5872, 0.2752], ["B", 0.6522, 0.6068, 0.5425], ["O", 0.4658, 0.5865, 0.3907], ["O", 0.3875, 0.3981, 0.8861], ["O", 0.5392, 0.9292, 0.5146], ["B", 0.004, 0.1153, 0.4926], ["B", 0.615, 0.2635, 0.546], ["B", 0.9581, 0.2731, 0.7243], ["O", 0.3748, 0.74, 0.2132], ["B", 0.4777, 0.291, 0.4041], ["O", 0.9473, 0.9745, 0.613], ["B", 0.5066, 0.9104, 0.7422], ["O", 0.32, 0.1944, 0.7828], ["B", 0.9938, 0.0025, 0.2715], ["O", 0.8778, 0.0751, 0.4721], ["B", 0.3422, 0.6393, 0.5515], ["B", 0.3906, 0.4733, 0.7576], ["O", 0.7522, 0.7174, 0.5164], ["O", 0.6897, 0.2348, 0.2202], ["O", 0.2144, 0.8164, 0.3821], ["O", 0.3609, 0.3477, 0.25], ["O", 0.2111, 0.2186, 0.3568], ["O", 0.5533, 0.239, 0.7955], ["O", 0.0608, 0.8282, 0.2131], ["B", 0.1398, 0.3523, 0.4562], ["O", 0.6323, 0.2878, 0.8853], ["O", 0.0863, 0.5973, 0.4233], ["B", 0.5619, 0.5353, 0.7881], ["O", 0.8291, 0.8002, 0.4341], ["O", 0.2632, 0.5022, 0.5643], ["B", 0.7984, 0.0919, 0.4363], ["O", 0.4416, 0.5424, 0.8044], ["O", 0.9753, 0.3008, 0.2357], ["B", 0.4421, 0.2073, 0.7637], ["O", 0.9553, 0.8662, 0.2827], ["O", 0.4328, 0.375, 0.4247], ["O", 0.1212, 0.8627, 0.865], ["O", 0.515, 0.5648, 0.2377], ["O", 0.1834, 0.3188, 0.6208], ["O", 0.336, 0.2676, 0.6681], ["B", 0.0909, 0.8267, 0.7643], ["O", 0.2936, 0.653, 0.3793], ["O", 0.5381, 0.8204, 0.3717], ["O", 0.6786, 0.0896, 0.4509], ["B", 0.0477, 0.0217, 0.5757], ["O", 0.8285, 0.9867, 0.7998], ["O", 0.4874, 0.2485, 0.5332], ["O", 0.1819, 0.0614, 0.5903], ["B", 0.77, 0.427, 0.6193], ["O", 0.2655, 0.4243, 0.7359], ["O", 0.6486, 0.0332, 0.3247], ["O", 0.0124, 0.4854, 0.3078], ["B", 0.5911, 0.2646, 0.8422], ["B", 0.8553, 0.7037, 0.4122], ["O", 0.3733, 0.0846, 0.6392], ["O", 0.0101, 0.0305, 0.5288], ["B", 0.7743, 0.2233, 0.6589], ["O", 0.9748, 0.7428, 0.3867], ["B", 0.4298, 0.686, 0.3805], ["O", 0.4637, 0.686, 0.5246], ["B", 0.1094, 0.8499, 0.383], ["B", 0.1977, 0.6878, 0.395], ["O", 0.0884, 0.3278, 0.3311], ["O", 0.2645, 0.633, 0.7252], ["B", 0.7226, 0.6247, 0.6336], ["O", 0.7011, 0.3766, 0.5754], ["B", 0.0977, 0.2091, 0.3319], ["B", 0.595, 0.2741, 0.2392], ["O", 0.3788, 0.1612, 0.3863], ["O", 0.0927, 0.1299, 0.6782], ["O", 0.0198, 0.0551, 0.224], ["B", 0.3573, 0.8569, 0.5833], ["B", 0.9756, 0.0118, 0.662], ["O", 0.8204, 0.3596, 0.6478], ["O", 0.6101, 0.4033, 0.2409], ["O", 0.2619, 0.5036, 0.2426], ["O", 0.7934, 0.5528, 0.6379], ["O", 0.8489, 0.4089, 0.4246], ["O", 0.9772, 0.7813, 0.7947], ["O", 0.1753, 0.9664, 0.7527], ["O", 0.4638, 0.1861, 0.7157], ["O", 0.0001, 0.0897, 0.3084], ["O", 0.8327, 0.1055, 0.3873], ["B", 0.5495, 0.8135, 0.5028], ["B", 0.7398, 0.7756, 0.4728], ["B", 0.9941, 0.7827, 0.2579], ["B", 0.2584, 0.6232, 0.2321], ["O", 0.5091, 0.4674, 0.7425], ["O", 0.2845, 0.137, 0.8971], ["O", 0.1378, 0.9841, 0.3768], ["O", 0.1405, 0.6321, 0.2383], ["O", 0.8438, 0.1926, 0.6948], ["O", 0.4602, 0.8924, 0.6182], ["B", 0.3862, 0.4668, 0.4182], ["O", 0.6844, 0.7962, 0.7454], ["B", 0.7746, 0.1294, 0.3458], ["B", 0.3866, 0.1788, 0.6746], ["B", 0.6237, 0.065, 0.4976], ["O", 0.5682, 0.947, 0.6969], ["B", 0.743, 0.4362, 0.4143], ["B", 0.2046, 0.2365, 0.6535], ["O", 0.7215, 0.7003, 0.6734], ["B", 0.9893, 0.4608, 0.4318], ["B", 0.4667, 0.3619, 0.5379], ["B", 0.2501, 0.745, 0.739], ["B", 0.9597, 0.0914, 0.7852], ["B", 0.7657, 0.8082, 0.7048], ["B", 0.1887, 0.4904, 0.7263], ["O", 0.9676, 0.6596, 0.2798], ["H", 0.9959, 0.2274, 0.2269], ["H", 0.8774, 0.2651, 0.2272], ["H", 0.0273, 0.9924, 0.2005], ["H", 0.0958, 0.7688, 0.201], ["H", 0.3946, 0.4466, 0.854], ["H", 0.8386, 0.8568, 0.8486], ["H", 0.1557, 0.9377, 0.8893], ["H", 0.7102, 0.6166, 0.8405]]}, "structure_after_r2scan": {"lattice_angstrom": [[11.0, 0.0, 0.0], [-5.5, 9.526, 0.0], [0.0, 0.0, 26.827]], "sites_fractional": [["Mo", 0.1853, 0.7032, 0.0561], ["S", 0.852, 0.3695, 0.9974], ["S", 0.8522, 0.3702, 0.114], ["Mo", 0.352, 0.0364, 0.0565], ["S", 0.0189, 0.7034, 0.9976], ["S", 0.0175, 0.7016, 0.1141], ["Mo", 0.1848, 0.2027, 0.0561], ["S", 0.8519, 0.8697, 0.9982], ["S", 0.8514, 0.8694, 0.1144], ["Mo", 0.3525, 0.5372, 0.0562], ["S", 0.0187, 0.2032, 0.9977], ["S", 0.0184, 0.2037, 0.1143], ["Mo", 0.5189, 0.8698, 0.0561], ["S", 0.1859, 0.5369, 0.9979], ["S", 0.1857, 0.5368, 0.1146], ["Mo", 0.519, 0.3695, 0.056], ["S", 0.1848, 0.0351, 0.9983], ["S", 0.1847, 0.0367, 0.1143], ["Mo", 0.6854, 0.7028, 0.0559], ["S", 0.352, 0.3698, 0.9988], ["S", 0.3521, 0.3699, 0.1143], ["Mo", 0.8521, 0.0366, 0.056], ["S", 0.5189, 0.7032, 0.9977], ["S", 0.5203, 0.7035, 0.114], ["Mo", 0.6855, 0.2034, 0.0558], ["S", 0.3519, 0.8702, 0.998], ["S", 0.3522, 0.8699, 0.1145], ["Mo", 0.8518, 0.536, 0.0556], ["S", 0.5178, 0.2022, 0.9979], ["S", 0.5192, 0.2035, 0.1144], ["Mo", 0.0182, 0.8691, 0.0563], ["S", 0.6851, 0.5362, 0.9976], ["S", 0.6857, 0.5361, 0.1141], ["Mo", 0.0188, 0.3702, 0.056], ["S", 0.6853, 0.0364, 0.9976], ["S", 0.6862, 0.0371, 0.1138], ["O", 0.652, 0.167, 0.5234], ["B", 0.5592, 0.8872, 0.3341], ["B", 0.2475, 0.1252, 0.3755], ["O", 0.6146, 0.3218, 0.4109], ["O", 0.846, 0.2467, 0.3207], ["B", 0.4882, 0.8252, 0.2446], ["O", 0.7604, 0.5673, 0.4173], ["O", 0.2768, 0.9124, 0.569], ["O", 0.3358, 0.3144, 0.5601], ["O", 0.5324, 0.8663, 0.7763], ["O", 0.5536, 0.4831, 0.5232], ["O", 0.0172, 0.0407, 0.7928], ["B", 0.659, 0.8749, 0.7675], ["B", 0.9856, 0.3437, 0.3058], ["B", 0.1337, 0.0452, 0.7737], ["B", 0.2638, 0.0007, 0.6006], ["O", 0.6616, 0.8153, 0.476], ["O", 0.6498, 0.5418, 0.7992], ["B", 0.2835, 0.3097, 0.8906], ["B", 0.5302, 0.9653, 0.6457], ["O", 0.9073, 0.8459, 0.8834], ["O", 0.0288, 0.3716, 0.4547], ["B", 0.521, 0.4058, 0.2411], ["O", 0.6339, 0.0926, 0.6281], ["O", 0.0778, 0.6946, 0.7488], ["B", 0.3836, 0.4502, 0.2401], ["O", 0.5051, 0.1149, 0.2507], ["B", 0.0064, 0.8483, 0.8522], ["B", 0.6012, 0.0762, 0.2328], ["O", 0.8574, 0.9282, 0.6941], ["O", 0.5853, 0.9507, 0.2232], ["O", 0.2755, 0.4611, 0.4481], ["O", 0.018, 0.3889, 0.7076], ["O", 0.3235, 0.845, 0.7423], ["O", 0.1282, 0.2345, 0.4791], ["O", 0.6434, 0.597, 0.6013], ["O", 0.9532, 0.1972, 0.7604], ["B", 0.2656, 0.3748, 0.5801], ["O", 0.2819, 0.709, 0.554], ["O", 0.4777, 0.8045, 0.2947], ["B", 0.0635, 0.5908, 0.2739], ["B", 0.6493, 0.5941, 0.5502], ["O", 0.4652, 0.5878, 0.3944], ["O", 0.3144, 0.4378, 0.8811], ["O", 0.5427, 0.9219, 0.5133], ["B", 0.0084, 0.1133, 0.4917], ["B", 0.6133, 0.258, 0.5391], ["B", 0.9297, 0.2495, 0.7181], ["O", 0.3999, 0.7178, 0.2147], ["B", 0.479, 0.2933, 0.4092], ["O", 0.9292, 0.979, 0.6088], ["B", 0.4605, 0.8794, 0.737], ["O", 0.2647, 0.1626, 0.7782], ["B", 0.0298, 0.0229, 0.2676], ["O", 0.8808, 0.074, 0.473], ["B", 0.3424, 0.6279, 0.5493], ["B", 0.3652, 0.4586, 0.744], ["O", 0.7566, 0.7045, 0.5259], ["O", 0.7143, 0.2115, 0.2208], ["O", 0.2144, 0.8171, 0.3822], ["O", 0.3757, 0.3195, 0.2472], ["O", 0.2184, 0.2261, 0.3589], ["O", 0.4901, 0.2048, 0.8036], ["O", 0.1572, 0.8728, 0.2182], ["B", 0.1442, 0.3568, 0.4594], ["O", 0.5748, 0.3501, 0.8821], ["O", 0.0807, 0.5995, 0.4238], ["B", 0.5341, 0.5192, 0.7758], ["O", 0.8517, 0.798, 0.446], ["O", 0.2671, 0.4924, 0.5645], ["B", 0.8039, 0.0862, 0.4351], ["O", 0.4113, 0.5221, 0.7916], ["O", 0.9856, 0.3052, 0.2455], ["B", 0.3903, 0.1716, 0.7665], ["O", 0.0053, 0.8903, 0.2758], ["O", 0.4338, 0.3774, 0.4297], ["O", 0.1464, 0.9317, 0.8609], ["O", 0.5303, 0.5367, 0.2356], ["O", 0.1744, 0.303, 0.6185], ["O", 0.3163, 0.2385, 0.6663], ["B", 0.0566, 0.7955, 0.7707], ["O", 0.2884, 0.6481, 0.3817], ["O", 0.5321, 0.8227, 0.3789], ["O", 0.6797, 0.0773, 0.4475], ["B", 0.0362, 0.0115, 0.575], ["O", 0.7769, 0.9731, 0.7906], ["O", 0.4848, 0.2419, 0.5272], ["O", 0.1578, 0.0283, 0.5954], ["B", 0.7724, 0.409, 0.6113], ["O", 0.2398, 0.4072, 0.7222], ["O", 0.6594, 0.0217, 0.3253], ["O", 0.0064, 0.4817, 0.3052], ["B", 0.5283, 0.2746, 0.8454], ["B", 0.865, 0.7052, 0.4161], ["O", 0.3518, 0.0517, 0.6415], ["O", 0.0209, 0.0287, 0.5265], ["B", 0.7556, 0.1938, 0.6499], ["O", 0.9751, 0.7489, 0.385], ["B", 0.4257, 0.6856, 0.3846], ["O", 0.4734, 0.6817, 0.529], ["B", 0.1113, 0.8537, 0.3825], ["B", 0.1942, 0.6876, 0.3957], ["O", 0.0955, 0.3328, 0.3294], ["O", 0.2276, 0.6112, 0.7192], ["B", 0.7337, 0.6046, 0.6375], ["O", 0.6998, 0.3735, 0.5678], ["B", 0.108, 0.217, 0.3315], ["B", 0.6144, 0.2473, 0.238], ["O", 0.3817, 0.1656, 0.3899], ["O", 0.072, 0.1187, 0.6774], ["O", 0.0563, 0.088, 0.2222], ["B", 0.3393, 0.834, 0.5785], ["B", 0.9527, 0.0074, 0.6588], ["O", 0.8174, 0.3282, 0.634], ["O", 0.6254, 0.3748, 0.2386], ["O", 0.2768, 0.4762, 0.2386], ["O", 0.803, 0.5304, 0.6356], ["O", 0.8482, 0.4072, 0.4311], ["O", 0.971, 0.7608, 0.8111], ["O", 0.1244, 0.9289, 0.7508], ["O", 0.4268, 0.1518, 0.7203], ["O", 0.0178, 0.0968, 0.3062], ["O", 0.8459, 0.1031, 0.387], ["B", 0.5589, 0.8077, 0.506], ["B", 0.7542, 0.7683, 0.4824], ["B", 0.0622, 0.8151, 0.2561], ["B", 0.2797, 0.6016, 0.2316], ["O", 0.4865, 0.4587, 0.7287], ["O", 0.2515, 0.1878, 0.8997], ["O", 0.142, 0.9892, 0.3778], ["O", 0.1669, 0.6179, 0.2388], ["O", 0.8181, 0.1628, 0.6882], ["O", 0.4376, 0.8627, 0.6146], ["B", 0.3892, 0.4706, 0.4232], ["O", 0.6578, 0.7712, 0.7378], ["B", 0.7846, 0.1245, 0.3455], ["B", 0.3605, 0.1462, 0.6764], ["B", 0.6244, 0.0556, 0.494], ["O", 0.5349, 0.9363, 0.6947], ["B", 0.7448, 0.4368, 0.419], ["B", 0.1888, 0.219, 0.6525], ["O", 0.7546, 0.6836, 0.6789], ["B", 0.9901, 0.4629, 0.4353], ["B", 0.4578, 0.3497, 0.5365], ["B", 0.2068, 0.717, 0.7361], ["B", 0.9136, 0.0672, 0.7791], ["B", 0.7552, 0.7923, 0.7019], ["B", 0.1566, 0.4688, 0.7172], ["O", 0.0201, 0.6876, 0.2776], ["H", 0.0187, 0.2402, 0.237], ["H", 0.8892, 0.2674, 0.2329], ["H", 0.0832, 0.0455, 0.1961], ["H", 0.1927, 0.8128, 0.2073], ["H", 0.3362, 0.4732, 0.8464], ["H", 0.8171, 0.8104, 0.8682], ["H", 0.1731, 0.0123, 0.8826], ["H", 0.6535, 0.548, 0.8352]]}, "definitions": "The barrier for holes is the channel's valence edge less the insulator's, and that for electrons is the insulator's conduction edge less the channel's. By our own rule, the glass's valence edge passes over one filled level for every 20 anions, which in oxides usually puts it 0.2 to 0.7 eV under the highest, and with nitrogen can put it further. Its conduction edge passes over up to as many empty levels that are spread over fewer than ten atoms.", "notes_on_the_results": {"caveats": ["The barriers rest on the dipoles of the film's faces, which the potential and the assumed amount of hydrogen set, and the standard errors leave that out. The potential feels no long-range field, and nothing keeps a film unpolarised. So a stack's barriers are for the film's middle, between faces whose own can differ by up to 1 eV in the stacks that count. An insulator that is grown on a sheet may meet it quite differently, and its screening of the sheet's gap isn't included."]}, "run_times": ["r²SCAN and HSE06 on the channel in our DFT code, 2 runs (3 to 12 atoms): 8 to 30 s each on 16 vCPUs (AMD EPYC, Intel Xeon).", "melt, quench and vibrations of the glass with PET-MAD, 6 runs (130 atoms): 1,594 to 1,760 s each on 4 vCPUs (Intel Xeon).", "r²SCAN relaxation of the glass in our DFT code, 6 runs (130 atoms): 505 to 1,236 s each on 16 vCPUs (AMD EPYC, Intel Xeon).", "levels of the glass in our DFT code, once with HSE06 and twice with dielectric-dependent PBE0, 6 runs (130 atoms): 222 to 370 s each on 16 vCPUs (AMD EPYC, Intel Xeon).", "melt and quench of the film with PET-MAD, 16 runs (157 atoms): 2,784 to 7,481 s each on 4 vCPUs (AMD EPYC).", "relaxation of the sheet on the film with PET-MAD and D3, 16 runs (193 atoms): 458 to 1,107 s each on 4 vCPUs (AMD EPYC, Intel Xeon).", "r²SCAN+rVV10 relaxation of the stack in our DFT code, 16 runs (193 atoms): 52 to 157 s each on 16 vCPUs (AMD EPYC, Intel Xeon)."]}